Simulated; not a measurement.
{"formula": "GdAlO3", "space_group": "Pnma", "property": "magnetic ground state among collinear orders", "method": {"name": "r²SCAN", "program": "dft", "known_error": "On compounds whose moments are Gd's in our tests, it told rightly whether a magnet has a net moment or is an antiferromagnet in 74 of 88, and gave a net moment to 14 of the 68 antiferromagnets."}, "notes": ["The moments are spins alone, and a site's is that within a sphere whose radius is about 0.4 of its atom's shortest bond.", "The gap in r²SCAN is typically 20 to 30% too narrow, by our tests."], "caution": "Some of these results are doubtful; see the notes after them.", "structure": {"cell": {"a": 5.307, "b": 7.444, "c": 5.247}, "sites": [["Gd", "4c", 0.0397, 0.25, 0.491], ["Al", "4a", 0, 0, 0], ["O", "4c", 0.4849, 0.25, 0.5742], ["O", "8d", 0.2147, 0.5394, 0.7152]], "relaxed_in": "r²SCAN", "starting_structure": "a measured one from the Crystallography Open Database"}, "values": {"magnetic_order": "antiferromagnetic", "kind_of_order_is_decided_in_this_method": true, "net_moment_μB_per_formula_unit": 0.0, "site_moments_μB": {"Gd": [6.86, -6.86]}, "list_of_orders": [{"order": "the ground state's order (spins opposed in all of the Gd–Gd pairs at 3.67 Å, all at 3.75 Å, none at 5.07 Å, none at 5.25 Å and none at 5.31 Å)", "energy_meV_per_magnetic_atom": -2.3}, {"order": "spins opposed in all of the Gd–Gd pairs at 3.67 Å, half at 3.75 Å, half at 5.07 Å, none at 5.25 Å and none at 5.31 Å", "energy_meV_per_magnetic_atom": -1.8}, {"order": "spins opposed in half of the Gd–Gd pairs at 3.67 Å, all at 3.75 Å, half at 5.07 Å, all at 5.25 Å and all at 5.31 Å", "energy_meV_per_magnetic_atom": -1.4}, {"order": "spins opposed in all of the Gd–Gd pairs at 3.67 Å, none at 3.75 Å, all at 5.07 Å, none at 5.25 Å and none at 5.31 Å", "energy_meV_per_magnetic_atom": -1.4}, {"order": "parallel spins", "energy_meV_per_magnetic_atom": 0}]}, "measured": ["The measured magnetic order is antiferromagnetic, in a G-type pattern, down to 0.6 K, by magnetisation measurements, on a single crystal (Cashion et al., Journal of Applied Physics, 1968).", "A real order can be non-collinear, or repeat over a longer distance than any of the few arrangements that are calculated."], "ground_state": {"method": "r²SCAN", "program": "dft", "energy_above_hull_meV_per_atom": 0}, "notes_on_the_results": {"notes": ["By their coarse meshes of k-points, the list's energies can be several meV off.", "Spins are opposed in all of the Gd–Gd pairs at 3.67 Å and in all at 3.75 Å. The spins form alternating (110) layers, 2.2 Å apart. The pairs that O bridges at over 140° are Gd–O–Gd at 5.07 to 5.31 Å (161 to 167°), all parallel.", "This is the lowest state found from 13 collinear starts. The list's distances and energies, per Gd, are from rougher runs with fewer k-points, on the structure relaxed from parallel spins. With the full k-points, and relaxed only where that promised a gain, this state lies 2.3 meV per Gd below parallel spins. The list leaves out further states, from −1.2 up."]}}